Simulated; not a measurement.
{"series": "desorption of a radical, as the crystal changes (reaction: CH₃* → CH₃(g); face: (001)-2×2; cover of the other sites: H; other atom's group: H; at a surface P atom)", "what_changes": "the crystal", "about": "These values are gathered from the members' own records, and the series may have further members that aren't given here. A pair of members is compared in the methods that have both. The methods disagree on it if two put it in opposite orders, each by more than any stated margin, and it's otherwise too close to tell if one is within that margin. Signs are counted likewise. A percentage is null where the mean size is within the margin. Agreement between methods doesn't show that they're right.", "quantities": [{"quantity": "the desorption energy, in eV", "methods_and_checks": ["Plane-wave PAW DFT on slabs in the DFT code, with no zero-point terms. A learned potential proposed the structures, r²SCAN+rVV10 converged them, and any other method is a single point on those. Too few measurements were found to check this sort of step. Against the measured barrier to methyl's desorption from GaAs(001), whose face and coverage needn't be ours, r²SCAN+rVV10 was 0.37 eV too low (19% of its size). On the same structures the error was 0.26 eV (13%) in HSE06-D3(BJ), 0.36 eV (18%) in rev-vdW-DF2, 0.74 eV (38%) in RPBE. RPBE has no dispersion term, so can put a state that dispersion binds, as it does a large adsorbed molecule, far too high. The methods' agreement is therefore also counted without it."], "members": [{"member": "GaP", "r²SCAN+rVV10": 3.11, "HSE06-D3(BJ)": 3.38, "rev-vdW-DF2": 3.21, "RPBE": 2.83}, {"member": "InP", "r²SCAN+rVV10": 2.96, "HSE06-D3(BJ)": 3.21, "rev-vdW-DF2": 3.07, "RPBE": 2.71}, {"member": "In₀.₅Ga₀.₅P", "r²SCAN+rVV10": 3.0, "HSE06-D3(BJ)": 3.27, "rev-vdW-DF2": 3.12, "RPBE": 2.73}], "agreement": {"margin": 0.03, "all methods but RPBE": {"on_each_member's_sign": {"agree": 3, "disagree": 0}, "on_each_pair's_order": {"agree": 3, "disagree": 0}}, "all methods": {"on_each_member's_sign": {"agree": 3, "disagree": 0}, "on_each_pair's_order": {"agree": 2, "disagree": 0, "too_close_to_tell": 1}}, "HSE06-D3(BJ) against r²SCAN+rVV10": {"on_each_member's_sign": {"agree": 3, "disagree": 0}, "on_each_pair's_order": {"agree": 3, "disagree": 0}, "mean_difference": 0.263, "mean_absolute_difference_as_percent_of_the_mean_size": 8.7, "mean_absolute_difference_in_changes_between_members_as_percent_of_their_mean_size": 13.3}, "rev-vdW-DF2 against r²SCAN+rVV10": {"on_each_member's_sign": {"agree": 3, "disagree": 0}, "on_each_pair's_order": {"agree": 3, "disagree": 0}, "mean_difference": 0.11, "mean_absolute_difference_as_percent_of_the_mean_size": 3.6, "mean_absolute_difference_in_changes_between_members_as_percent_of_their_mean_size": 13.3}, "RPBE against r²SCAN+rVV10": {"on_each_member's_sign": {"agree": 3, "disagree": 0}, "on_each_pair's_order": {"agree": 2, "disagree": 0, "too_close_to_tell": 1}, "mean_difference": -0.267, "mean_absolute_difference_as_percent_of_the_mean_size": 8.8, "mean_absolute_difference_in_changes_between_members_as_percent_of_their_mean_size": 20.0}}}]}